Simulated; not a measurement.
{"formula": "CaFeO3", "space_group": "Pnma", "property": "vacancy", "of": {"defect": "Ca vacancy", "charge": 0}, "method": {"name": "r²SCAN+U (U = 2.5 eV on Fe) supercell, relaxed in a fixed cell", "program": "dft", "known_error": ""}, "notes": ["It is in a ferromagnetic supercell of 80 atoms that repeats every 10.6 Å.", "No start put an electron or a hole on a chosen atom, so a lower state in which one is trapped may have been missed.", "In the compound the chemical potential of Ca is at most its element's, and wherever it is lower, the vacancy costs less by as much.", "The remaining notes are on the crystal's structure and ground state.", "The measured crystal that matches it was made under high pressure, and may be only metastable at normal pressure.", "r²SCAN+U can choose the wrong magnetic order, or give one to a crystal that really has none."], "caution": "Some of these results are doubtful; see the notes after them.", "structure": {"cell": {"a": 5.363, "b": 7.522, "c": 5.313}, "sites": [["Ca", "4c", 0.0399, 0.25, 0.4922], ["Fe", "4a", 0, 0, 0], ["O", "4c", 0.4864, 0.25, 0.5696], ["O", "8d", 0.2129, 0.5365, 0.7128]], "relaxed_in": "r²SCAN+U (U = 2.5 eV on Fe)", "starting_structure": "a measured one from the Crystallography Open Database"}, "values": {"formation_energy_with_its_atom_put_in_its_element_eV": 9.3, "the_same_with_no_atom_moved_eV": 10.13, "element_as": "fcc Ca (space group Fm-3m)", "change_of_net_moment_muB": -2.0}, "ground_state": {"method": "r²SCAN+U", "program": "dft", "energy_above_hull_meV_per_atom": 0, "magnetic_order": "ferromagnetic"}, "notes_on_the_results": {"notes": ["The energy with no atom moved is rough, since it adds the gain by relaxing as found on the relaxation's coarser k-points.", "Relaxing moves the nearest atoms: 8 O by 0.11 Å outwards on average.", "The final run's finer k-points raised the vacancy's energy by 0.17 eV, which is included. A learned potential (PET-OMat) gave DFT its first guess. It also pushed the atoms around this vacancy to look for other minima, and the lowest that it reached in that way led DFT to a higher form. Also relaxed: the same site from a pushed guess, 0.68 eV higher (its largest move is O's 0.98 Å and its shortest new contact is O–O at 1.28 Å). That comparison is only on the relaxation's coarser k-points.", "The remaining notes are on the crystal's structure and ground state.", "The crystal comes out as a metal with its U, which suits insulators: a U favours moments, and an order of charges or orbitals that would open a gap can be missed."]}, "run_times": {"this_property": ["The learned potential PET-OMat, relaxations of a supercell with a vacancy (79 atoms, 1 defect position): 63 s on 16 vCPUs (AMD EPYC).", "r²SCAN+U relaxation in a fixed cell, 3 runs (16 k-points, spin-polarised): from 88 s (79 atoms, 4 steps) to 2.9 min (79 atoms, 10 steps) on 16 vCPUs (AMD EPYC), summing to 6.2 min.", "r²SCAN+U single point, 3 runs (spin-polarised): from 46 s (20 atoms, 768 k-points) to 10 min (79 atoms, 192 k-points) on 16 vCPUs (AMD EPYC), summing to 12 min.", "r²SCAN+U single point (20 atoms, 64 k-points, spin-polarised): 29 s on 4 vCPUs (AMD EPYC).", "Together these used 5.2 vCPU-hours.", "Its runs, timed or not, include those on the perfect crystal, but not any shared ones behind its element's energy."]}}